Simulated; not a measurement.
{"formula": "MgMo2O2(PO4)2", "space_group": "P1", "property": "magnetic ground state among collinear orders", "method": {"name": "r²SCAN+U (U = 2.7 eV on Mo)", "program": "dft", "known_error": "On oxides and halides with a U in our tests, it told rightly whether a magnet has a net moment or is an antiferromagnet in 158 of 184, missed measured ordered moments by 0.3 μB on average, and gave an order to 10 of 11 that really have none. Its competing phases and elements may have used one too. Put on one zero, their energies agreed within 0.13 meV per atom in nine of ten, but about one magnetic run in fifty ended in another state."}, "notes": ["The moments are spins alone, and a site's is that within a sphere whose radius is about 0.4 of its atom's shortest bond. That holds only a third to three quarters of a 4d or 5d ion's spin.", "A label such as Mo1 counts that element's sites, in the structure's order.", "The gap in r²SCAN+U may be too narrow, but a U on Mo or W can also open a gap in a crystal that is really a metal."], "caution": "Some of these results are doubtful; see the notes after them.", "structure": {"cell": {"a": 5.309, "b": 5.491, "c": 7.296, "alpha": 108.14, "beta": 107.54, "gamma": 96.33}, "sites": [["Mg", "1a", 0, 0, 0], ["Mo", "1a", 0.7391, 0.3769, 0.7316], ["Mo", "1a", 0.7425, 0.4091, 0.2429], ["P", "1a", 0.072, 0.0204, 0.4823], ["P", "1a", 0.419, 0.7615, 0.9899], ["O", "1a", 0.0515, 0.725, 0.3742], ["O", "1a", 0.118, 0.6612, 0.8507], ["O", "1a", 0.3581, 0.1517, 0.6306], ["O", "1a", 0.4219, 0.0565, 0.0945], ["O", "1a", 0.4834, 0.6181, 0.1412], ["O", "1a", 0.6244, 0.7365, 0.8784], ["O", "1a", 0.6802, 0.4415, 0.4735], ["O", "1a", 0.8385, 0.3016, 1.0019], ["O", "1a", 0.8817, 0.0517, 0.6061], ["O", "1a", 0.9902, 0.1339, 0.3049]], "relaxed_in": "r²SCAN+U (U = 2.7 eV on Mo)", "starting_structure": "a calculated one from the Materials Project"}, "values": {"magnetic_order": "antiferromagnetic", "kind_of_order_is_decided_in_this_method": true, "net_moment_μB_per_formula_unit": 0.0, "site_moments_μB": {"Mo1": [1.46, -1.46], "Mo2": [0.68, -0.68], "O7": [0.21, -0.21], "O8": [0.03, -0.03]}, "list_of_orders": [{"order": "the ground state's order (spins opposed in none of the Mo1–Mo2 pairs at 3.63 Å, none at 3.67 Å, all of the Mo1–Mo1 pairs at 5.31 Å and all of the Mo1–Mo2 pairs at 5.41 Å)", "energy_meV_per_magnetic_atom": -1.0}, {"order": "spins opposed in none of the Mo1–Mo2 pairs at 3.63 Å, none at 3.67 Å, none of the Mo1–Mo1 pairs at 5.31 Å and all of the Mo1–Mo2 pairs at 5.41 Å", "energy_meV_per_magnetic_atom": -0.7}, {"order": "parallel spins", "energy_meV_per_magnetic_atom": 0}, {"order": "spins opposed in all of the Mo1–Mo2 pairs at 3.63 Å, none at 3.67 Å, none of the Mo1–Mo1 pairs at 5.31 Å and none of the Mo1–Mo2 pairs at 5.41 Å", "energy_meV_per_magnetic_atom": 80}]}, "ground_state": {"method": "r²SCAN+U", "program": "dft", "energy_above_hull_meV_per_atom": 38}, "notes_on_the_results": {"notes": ["By their coarse meshes of k-points, the list's energies can be several meV off.", "Started from a learned potential's guess instead, DFT relaxes the crystal into another form, with space group P1 and 12.37 Å³ per atom, which is 6 meV per atom lower, and which the energy above the hull doesn't count. That form is antiferromagnetic, with moments of up to 1.49 μB within atomic spheres.", "Spins are parallel out to 3.67 Å, and opposed in all of the Mo1–Mo1 pairs at 5.31 Å and in all of the Mo2–Mo2 pairs at 5.31 Å. The spins form alternating (1 −1 0) layers, 4.0 Å apart. The pairs that O bridges at over 140° are Mo–O–Mo at 3.63 Å (153°), all parallel.", "This is the lowest state found from 19 collinear starts. The list's distances and energies, per Mo, are from rougher runs with fewer k-points, on the structure relaxed from parallel spins. With the full k-points, and relaxed only where that promised a gain, this state lies 0.9 meV per Mo below parallel spins. Relaxing this order promised next to no gain, so its structure is the one to which the parallel start relaxed. The list leaves out further states, from +0.3 up.", "The electrons with a U may settle in several states, and this is the lowest that a search found in this cell."]}}